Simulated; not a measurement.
{"formula": "Ti3TaTe8", "space_group": "R-3m", "property": "one free layer's structure and bands, and the energy to peel it off the crystal", "method": {"name": "r²SCAN+rVV10", "program": "dft", "known_error": "In our tests its exfoliation energies lay within the wide scatter of measurements for three crystals and 35% under the one measurement for a fourth, and of gapless layers only graphene has been compared, whose work function it put 0.3 eV too low."}, "notes": ["The layer's values leave out spin–orbit coupling.", "The shortest contact between the crystal's layers is Te–Te.", "The layer was relaxed with about 14 Å of vacuum between its images, keeping its symmetry, and wasn't tested for distortions or unstable vibrations. Its cell is converged to about 0.3% by its stress, with any steps made between relaxations in fixed cells.", "The space group and the ground state are the bulk crystal's, as are the sizes of the errors in the later notes, though their warnings about the method hold for the layer too."], "caution": "Some of these results are doubtful; see the notes after them.", "values": {"exfoliation_energy_meV_per_Å2": 20.8, "exfoliation_energy_meV_per_atom": 84, "exfoliation_energy_from_a_better_stacking_meV_per_Å2": 23.1, "layer_band_gap_eV": 0.0, "layer_states_at_fermi_level_per_eV_per_atom": 0.46, "layer_work_function_eV": 4.81, "layer_magnetic_order": "none", "layer_thickness_between_outermost_nuclei_Å": 3.48, "layer_strain_when_freed_percent": 0.0, "layer_spacing_in_the_crystal_Å": 6.93, "shortest_contact_between_layers_Å": 4.07}, "structure": {"free_layer": {"layer_group_in_its_standard_setting": "p-3m1", "cell": {"a": 7.494, "b": 7.494, "gamma": 120.0}, "columns": ["element", "x", "y", "height_Å"], "atoms": [["Ti", 0.0, 0.5, 0.0], ["Ti", 0.5, 0.0, 0.0], ["Ti", 0.5, 0.5, 0.0], ["Ta", 0.0, 0.0, 0.0], ["Te", 0.3357, 0.1679, -1.739], ["Te", 0.8321, 0.1679, -1.739], ["Te", 0.8321, 0.6643, -1.739], ["Te", 0.3333, 0.6667, -1.721], ["Te", 0.6667, 0.3333, 1.721], ["Te", 0.1679, 0.3357, 1.739], ["Te", 0.1679, 0.8321, 1.739], ["Te", 0.6643, 0.8321, 1.739]], "relaxed_in": "r²SCAN+rVV10"}, "bulk_crystal": {"cell": {"a": 7.494, "c": 20.801}, "sites": [["Ti", "9d", 0.5, 0, 0.5], ["Ta", "3b", 0, 0, 0.5], ["Te", "6c", 0, 0, 0.2495], ["Te", "18h", 0.1655, 0.8345, 0.0831]], "relaxed_in": "r²SCAN+rVV10", "starting_structure": "a calculated one from the Alexandria database"}}, "ground_state": {"method": "r²SCAN+rVV10", "program": "dft", "energy_above_hull_meV_per_atom": 16, "magnetic_order": "none"}, "notes_on_the_results": {"notes": ["By an estimate from runs of rigid layers, the crystal would gain 2.3 meV/Å² by sliding its layers to another stacking."]}, "run_times": {"this_property": ["r²SCAN+rVV10 single point, 10 runs (12 atoms): from 12 s (64 k-points, spin-polarised, cell with vacuum) to 56 s (640 k-points) on 16 vCPUs (AMD EPYC), summing to 5.0 min.", "r²SCAN+rVV10 single point, 2 runs (12 atoms, 64 k-points, cell with vacuum): 20 to 23 s each on 4 vCPUs (AMD EPYC).", "r²SCAN+rVV10 relaxation in a fixed cell, 2 runs (12 atoms, 64 k-points, cell with vacuum, 4 steps): 7 to 14 s each on 16 vCPUs (AMD EPYC).", "r²SCAN+rVV10 single point with band energies (12 atoms, 64 k-points, bands at 51 k-points, cell with vacuum): 24 s on 16 vCPUs (AMD EPYC).", "Together these used 94 vCPU-minutes."]}}